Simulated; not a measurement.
{"formula": "Hf2NbIn", "space_group": "P4/mmm", "property": "surface energy and work function", "of": {"face": "(1 0 1)", "terminations": ["Hf, with In at 0.72 Å beneath it as cut", "Nb, with Hf at 0.84 Å beneath it as cut"]}, "method": {"name": "r²SCAN on a slab", "program": "dft", "known_error": "In our r²SCAN tests, work functions were 0.2 eV too low on average and up to 0.7 (37 faces of 16 crystals), and five elements' mean surface energies within 21% of measurement; compounds' are untested."}, "notes": ["The surface stress is rough: in our test on one face of a metal, it went from 0.8 to 1.9 N/m with the mesh and the thickness.", "The cut breaks 14.9 Hf–In (3.08 Å), 14.9 Hf–Nb (2.94 Å), 11.2 Hf–Hf (3.52 to 3.63 Å), 3.7 In–In (3.52 Å), 3.7 Nb–In (3.38 Å) and 3.7 Nb–Nb (3.52 Å) bonds per nm², for the two new faces together.", "The slab's two sides differ, so its energy and stress are their means, and any pair of numbers is in the order of the terminations.", "The slab is bare and stoichiometric. A learned potential (PET-OMat) chose its cut and starting positions, from which r²SCAN relaxed it, with its middle held. A reconstruction may have been missed, and no other thickness was tried.", "The values leave out spin–orbit coupling."], "structure": {"cell": {"a": 3.517, "c": 6.753}, "sites": [["Hf", "2g", 0, 0, 0.231], ["Nb", "1c", 0.5, 0.5, 0], ["In", "1d", 0.5, 0.5, 0.5]], "relaxed_in": "r²SCAN", "starting_structure": "a calculated one from the Open Quantum Materials Database", "slab": {"atoms": 20, "thickness_A": 15.6, "surface_cell": {"a": 3.52, "b": 7.61, "gamma": 90.0}}}, "values": {"mean_surface_energy_J_per_m2": 1.98, "work_function_eV": [3.65, 3.64], "mean_tensile_surface_stress_averaged_over_directions_N_per_m": 1.0, "outer_atoms_move_out_from_slab_middle_A": [{"Hf": -0.24}, {"Nb": -0.31}]}, "ground_state": {"method": "r²SCAN", "program": "dft", "energy_above_hull_meV_per_atom": 0, "magnetic_order": "none"}, "notes_on_the_results": {"notes": ["Another cut of this face gives 1.97 J/m²."]}, "run_times": {"this_property": ["The learned potential PET-OMat, first guess at the structure, which DFT may not use (4 atoms): 10 s on 4 vCPUs (Intel Xeon).", "The learned potential PET-OMat, screening and relaxations of candidate slabs, 3 runs (at most 112 atoms): from 21 s (1 face) to 2.1 min (14 faces) on 16 vCPUs, summing to 3.0 min.", "r²SCAN relaxation in a fixed cell (8 atoms, 121 k-points, cell with vacuum, 4 steps): 17 s on 4 vCPUs (Intel Xeon 6975P-C).", "r²SCAN relaxation in a fixed cell, 4 runs (cell with vacuum): from 48 s (16 atoms, 66 k-points, 4 steps) to 3.9 min (40 atoms, 33 k-points, 6 steps) on 16 vCPUs (Intel Xeon), summing to 7.5 min.", "r²SCAN single point, 6 runs: from 23 s (4 atoms, 2,560 k-points) to 84 s (8 atoms, 1,344 k-points) on 4 vCPUs (Intel Xeon), summing to 5.8 min.", "r²SCAN single point, 4 runs (cell with vacuum): from 50 s (16 atoms, 128 k-points) to 3.7 min (40 atoms, 64 k-points) on 16 vCPUs (Intel Xeon), summing to 6.9 min.", "Together these used 5.1 vCPU-hours.", "These runs were for 5 cuts of its faces together."]}}